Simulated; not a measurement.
{"formula": "K3PbS3", "space_group": "C2/m", "property": "relaxed structure and formation energy", "method": {"name": "r²SCAN+rVV10", "program": "our DFT code"}, "notes": ["A learned potential took the relaxation's first steps, and DFT finished it. No distortion of lower symmetry was looked for, except any that an order of spins or orbitals brings, so the crystal may be unstable against one.", "The values with spin–orbit coupling rest on a further run, with no atom moved. All the others leave it out. In our tests on six compounds, our DFT code and VASP differed by 0.01 eV per atom on average in the coupling's effect on the formation energy.", "The hull is built from a list of measured and predicted phases of these elements, in the same method. Most of those were relaxed by a learned potential and then loosely by DFT, which in a few left the potential's cell as it was.", "Without spin–orbit coupling, which lowers free atoms of Tl, Pb, Bi and Po, the cohesive energy is too high.", "A label such as K1 counts that element's sites, in the structure's order.", "The formation energy is relative to bcc K, fcc Pb and orthorhombic S₈.", "Our list of phases has no other structure of this formula, so none was compared."], "caution": "Some of these results are doubtful; see the notes after them.", "structure": {"cell": {"a": 8.942, "b": 12.702, "c": 8.635, "beta": 116.72}, "sites": [["K", "4e", 0.25, 0.25, 0], ["K", "4h", 0, 0.1642, 0.5], ["K", "4i", 0.2933, 0, 0.3213], ["Pb", "4i", 0.3683, 0, 0.8262], ["S", "4i", 0.0975, 0, 0.8429], ["S", "8j", 0.098, 0.3395, 0.3186]], "relaxed_in": "r²SCAN+rVV10", "before_relaxation": {"source": "a guess, made by putting other elements into another crystal's structure, and relaxing or resizing it with learned potentials", "space_group": "C2/m", "cell": {"a": 9.018, "b": 12.976, "c": 8.699, "beta": 116.95}, "sites": [["K", "4e", 0.25, 0.25, 0], ["K", "4h", 0, 0.1657, 0.5], ["K", "4i", 0.2932, 0, 0.3264], ["Pb", "4i", 0.3702, 0, 0.8272], ["S", "4i", 0.0951, 0, 0.8333], ["S", "8j", 0.0945, 0.3422, 0.318]]}}, "values": {"formation_energy_eV_per_atom": -1.038, "energy_above_hull_meV_per_atom": 55, "cohesive_energy_eV_per_atom": 3.2, "band_gap_eV": 1.31, "gap_is_direct": false, "least_direct_gap_eV": 1.36, "density_g_per_cm3": 3.19, "volume_Å3_per_atom": 31.29, "magnetic_order": "none", "formation_energy_with_spin_orbit_eV_per_atom": -1.025, "band_gap_with_spin_orbit_eV": 1.34, "least_direct_gap_with_spin_orbit_eV": 1.38, "dimensions_of_bonding": 3, "is_polar": false, "nearest_neighbours_Å": {"Pb–S": 2.48, "K–S": 3.07}, "neighbours": {"K1": "6 S (2 at 3.29, 2 at 3.48 and 2 at 3.75 Å) [KS₆ octahedron, uneven bonds, angles 69 to 111°]", "K2": "6 S (2 at 3.07, 2 at 3.21 and 2 at 3.40 Å)", "K3": "6 S at 3.12 to 3.69 Å and 1 K at 3.60 Å [distorted KS₆ trigonal prism]", "Pb": "3 S (2 at 2.48 and 1 at 2.49 Å) and 1 Pb at 2.86 Å [PbS₃, with angles of 111 and 112°]", "S1": "1 Pb at 2.49 Å and 6 K at 3.12 to 3.69 Å", "S2": "1 Pb at 2.48 Å and 6 K at 3.07 to 3.75 Å"}, "shortest_distances_of_other_pairs_Å": {"K–Pb": 3.77}, "lowest_mixture_of_other_formulas": [{"formula": "K4PbS3", "space_group": "Pbca", "share_of_atoms": 0.381, "formation_energy_eV_per_atom": -1.161, "structure_is_by_analogy": true}, {"formula": "K2Pb2S3", "space_group": "Fdd2", "share_of_atoms": 0.333, "formation_energy_eV_per_atom": -0.993, "structure_is_from": "our own calculations"}, {"formula": "K2S2", "space_group": "P-62m", "share_of_atoms": 0.286, "formation_energy_eV_per_atom": -1.119, "structure_is_from": "the Materials Project"}], "energy_above_that_mixture_meV_per_atom": 55}, "notes_on_the_results": {"notes": ["The relaxed crystal is itself among the listed phases, one built by analogy with a form of K₃GeS₃.", "No moments survive from a start with parallel spins.", "The band gap is indirect, from the zone-boundary point k = (0, 0, 0.5) to a point near k = (0.36, 0, 0.34). At their nearest, the two edges' k-points lie 0.26 Å⁻¹ apart. The least direct gap lies at a point near k = (0.28, 0, 0.37). Here k is in the reciprocal axes of the conventional cell.", "Spin–orbit coupling narrows the gap in r²SCAN+rVV10 little, if at all. In our tests on such compounds of Pb, Bi or Po, that gap was typically 20 to 30% narrower than HSE06's, which may itself be too wide."], "on_the_method": {"known_error": "On compounds with a large volume per atom in our tests, it missed measured formation enthalpies by 0.06 eV per atom and volumes by 1.7% on average. Its competing phases and elements may have used any of our builds. Put on one zero, their energies agreed within 0.13 meV per atom in nine of ten, but about one magnetic run in fifty ended in another state."}}, "run_times": {"relaxation_and_ground_state": ["The learned potential PET-MAD, first guess at the structure, which DFT may not use (14 atoms): 11 s on 4 vCPUs (Intel Xeon).", "Our DFT code, r²SCAN+rVV10 single point, 2 runs (14 atoms): 8 s (84 k-points) and 9 s (3×3×3 k-mesh, spin-polarised) on 16 vCPUs (Intel Xeon).", "Our DFT code, r²SCAN+rVV10 single point (14 atoms, 16 k-points): 10 s on 4 vCPUs (Intel Xeon).", "Our DFT code, r²SCAN+rVV10 relaxation (14 atoms, 3×3×3 k-mesh, 7 steps): 14 s on 16 vCPUs (Intel Xeon).", "Our DFT code, r²SCAN+rVV10 single point with band energies, 3 runs (14 atoms, 3×3×3 k-mesh): from 8 s (bands at 41 k-points) to 16 s (bands at 75 k-points) on 16 vCPUs (Intel Xeon), summing to 33 s.", "Our DFT code, r²SCAN+rVV10+SOC single point with band energies (14 atoms, 16 k-points, bands at 10 k-points): 14 s on 16 vCPUs (Intel Xeon).", "Together these used 22 vCPU-minutes."]}}